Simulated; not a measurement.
{"formula": "Pt4GeSi3", "space_group": "Pm", "property": "electric field gradients and quadrupole couplings", "method": {"name": "r²SCAN", "program": "dft", "known_error": "These runs use's own PAW data, which differ from the ground state's."}, "notes": ["The gradients are for atoms at rest. Vzz is the tensor's principal value of largest size. A coupling is the size of eQVzz/h, for the isotope's tabulated quadrupole moment Q (Stone, IAEA, INDC(NDS)-0833, 2021). A site's number counts its element's sites in the structure's order.", "Spin–orbit coupling is left out, which can move the gradients at and beside Pt. In our tests it moved some heavy elements' by next to nothing, and Bi's in Bi₂Se₃ by over half."], "caution": "Some of these results are doubtful; see the notes after them.", "values": {"sites": {"Pt1": {"Vzz_1e21_V_per_m2": 5.58, "asymmetry": 0.58, "Vzz_axis": "along b"}, "Pt2": {"Vzz_1e21_V_per_m2": -5.67, "asymmetry": 0.9, "Vzz_axis": "at 52° to its shortest bond (to Si)"}, "Pt3": {"Vzz_1e21_V_per_m2": 6.35, "asymmetry": 0.82, "Vzz_axis": "along b"}, "Pt4": {"Vzz_1e21_V_per_m2": -5.62, "asymmetry": 0.39, "Vzz_axis": "towards a neighbouring Si"}, "Ge": {"Vzz_1e21_V_per_m2": -7.17, "asymmetry": 0.86, "isotope": "73Ge", "quadrupole_coupling_size_MHz": 34.0, "highest_NQR_line_MHz": 5.31}, "Si1": {"Vzz_1e21_V_per_m2": -2.89, "asymmetry": 0.83}, "Si2": {"Vzz_1e21_V_per_m2": 3.42, "asymmetry": 0.94}, "Si3": {"Vzz_1e21_V_per_m2": -3.5, "asymmetry": 0.85}}}, "structure": {"cell": {"a": 5.665, "b": 3.627, "c": 6.008, "beta": 90.14}, "sites": [["Pt", "1a", 0, 0, 0], ["Pt", "1a", 0.4933, 0, 0.8995], ["Pt", "1b", 0.0166, 0.5, 0.4003], ["Pt", "1b", 0.5035, 0.5, 0.5235], ["Ge", "1a", 0.6855, 0, 0.2916], ["Si", "1a", 0.1851, 0, 0.6217], ["Si", "1b", 0.3231, 0.5, 0.1217], ["Si", "1b", 0.8233, 0.5, 0.7856]], "relaxed_in": "r²SCAN", "starting_structure": "a calculated one from the Open Quantum Materials Database"}, "ground_state": {"method": "r²SCAN", "program": "dft", "energy_above_hull_meV_per_atom": 11, "magnetic_order": "none"}, "notes_on_the_results": {"notes": ["By Löwdin's projections in the DFT code, Pt2's d orbitals hold 8.95 electrons, and dxy + dx²−y² − (dxz + dyz)/2 − dz² is +0.04, with z along the axis of Vzz; Pt3's d orbitals hold 8.95 electrons, and dxy + dx²−y² − (dxz + dyz)/2 − dz² is −0.02, with z along the axis of Vzz; Pt4's d orbitals hold 8.95 electrons, and dxy + dx²−y² − (dxz + dyz)/2 − dz² is +0.05, with z along the axis of Vzz. These counts move charge from anions to cations, so they compare only between sites with like neighbours, and to about 0.03 electron. A positive imbalance makes Vzz more positive, but uneven p orbitals, which aren't counted, often outweigh it.", "The gradient at Pt1, Pt2, Pt3 and Pt4 is what is left of large parts that cancel.", "At Ge, Si1, Si2 and Si3, a coarser mesh of k-points may change the gradient by up to a quarter, or by 0.04 × 10²¹ V/m² where it is small.", "We haven't compared a gradient at Pt1, Pt2, Pt3 and Pt4 with measurement, so the known error doesn't cover it.", "Where the asymmetry is near 1, Vzz's sign and axis say little."]}, "run_times": {"this_property": ["r²SCAN single point with electric field gradients (8 atoms, 3,200 k-points): 40 s on 16 vCPUs (Intel Xeon).", "r²SCAN single point with electric field gradients on a coarser k-mesh as a check (8 atoms, 1,512 k-points): 45 s on 4 vCPUs (Intel Xeon).", "r²SCAN single point (8 atoms, 720 k-points): 23 s on 16 vCPUs (AMD EPYC).", "Together these used 20 vCPU-minutes."]}}